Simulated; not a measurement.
{"formula": "Ag(VO)2(PO4)2", "space_group": "P2_1/c", "property": "effective masses", "method": {"name": "r²SCAN+U without spin–orbit coupling or phonons, as the bare bands' conductivity masses, averaged over each edge's carriers at 300 K", "program": "The DFT code and BoltzTraP2 26.3.1"}, "notes": ["A carrier's mass is the harmonic mean over directions.", "The distance to the next band is the least at one k-point, among the states within 0.1 eV of the edge.", "The moments are held in their order, which a real crystal may have lost at 300 K. Another order, even of nearly the same energy, can halve or double a heavy mass.", "Values are capped at 50 mₑ. A heavier mass is only rough, and the interpolation's noise can make it far too light.", "These masses can depend strongly on the U, and with the same U two codes differed by a quarter in one of our tests. Real carriers in such a crystal may hop as small polarons, which are left out.", "The remaining notes are on the crystal's structure and ground state.", "r²SCAN+U can choose the wrong magnetic order, or give one to a crystal that really has none.", "A U can give moments to a compound with one d electron that really has none, as it does the metal SrVO₃, and VO₂, whose ions really pair."], "caution": "Some of these results are doubtful; see the notes after them.", "values": {"electron_mass_mₑ": 18, "electron_masses_by_direction_mₑ": {"along c": 8.6, "along b": 20, "normal to the bc plane": "over 50"}, "electron_density_of_states_mass_mₑ": 9.6, "effective_density_of_conduction_states_at_300_K_per_cm3": 7.5e+20, "distance_to_the_next_conduction_band_of_its_spin_eV": 0.0, "hole_mass_mₑ": 22, "hole_masses_by_direction_mₑ": {"along a": 7.6, "normal to the ab plane": "over 50", "along b": "over 50"}, "hole_density_of_states_mass_mₑ": 16, "effective_density_of_valence_states_at_300_K_per_cm3": 1.6e+21, "distance_to_the_next_valence_band_of_its_spin_eV": 0.0}, "structure": {"cell": {"a": 5.253, "b": 8.12, "c": 16.939, "beta": 92.33}, "sites": [["Ag", "4e", 0.0581, 0.2174, 0.1823], ["V", "4e", 0.1472, 0.6334, 0.5708], ["V", "4e", 0.4636, 0.0329, 0.3514], ["P", "4e", 0.3518, 0.0774, 0.8167], ["P", "4e", 0.3682, 0.235, 0.516], ["O", "4e", 0.1109, 0.0322, 0.8595], ["O", "4e", 0.138, 0.1462, 0.0124], ["O", "4e", 0.1859, 0.6887, 0.1101], ["O", "4e", 0.2298, 0.5764, 0.8203], ["O", "4e", 0.3219, 0.5055, 0.2344], ["O", "4e", 0.3414, 0.1104, 0.4469], ["O", "4e", 0.3473, 0.1359, 0.5937], ["O", "4e", 0.353, 0.2347, 0.3014], ["O", "4e", 0.3813, 0.6737, 0.4855], ["O", "4e", 0.4041, 0.5195, 0.6408]], "relaxed_in": "r²SCAN+U (U = 1 eV on V)", "starting_structure": "a measured one from the Crystallography Open Database"}, "ground_state": {"method": "r²SCAN+U", "program": "dft", "energy_above_hull_meV_per_atom": 0, "magnetic_order": "antiferromagnetic"}, "notes_on_the_results": {"notes": ["Electrons: 8.61 mₑ along c, 20.4 along b and 200 normal to the bc plane, with a harmonic mean of 17.6. Their density-of-states mass, with all bands and valleys, is 9.64 mₑ. At the edge's own wavevector, the next band of its spin lies 0.07 eV higher. Among the states within 0.1 eV of the edge, that vertical distance falls to zero.", "Holes: 7.58 mₑ along a, 1200 normal to the ab plane and 1200 along b, with a harmonic mean of 22.4. Their density-of-states mass, with all bands and valleys, is 15.8 mₑ. At the edge's own wavevector, the next band of its spin lies 0.01 eV lower. Among the states within 0.1 eV of the edge, that vertical distance falls to zero.", "The gap of these bands, 0.69 eV, is well under HSE06's, 2.06, but HSE06 can overstate the gaps of such compounds, so either may be the nearer.", "The magnetic cell is twice as large as the crystal's primitive cell. That folds the bands, so the next band can be the same one, brought from another wavevector.", "The interpolation failed our checks on a uniform k-mesh of 45 points, so these masses are from one of 108, with any finer points near the band edges."], "on_the_method": {"known_error": "We have no test on magnets or on bands as narrow as its electrons' and holes', whose masses depend strongly on the functional and the U, and whose real carriers often hop as small polarons."}}, "run_times": {"this_property": ["r²SCAN+U single point with band energies, 20 runs (120 atoms, 60 k-points, spin-polarised): from 11 min (bands at 16 k-points) to 34 min (bands at 102 k-points) on 16 vCPUs (AMD EPYC), summing to 7.8 h.", "BoltzTraP2, band interpolation and Boltzmann transport, 2 runs (120 atoms, 24 bands): 3 s (59 irreducible k-points) and 21 s (474 irreducible k-points) on 4 vCPUs (Intel Xeon).", "Together these used 126 vCPU-hours."]}}